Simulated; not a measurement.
{"formula": "RbCmCl4", "space_group": "P-1", "property": "relaxed structure and formation energy", "method": {"name": "r²SCAN+rVV10", "program": "dft", "known_error": "On compounds of Pa to Cm in our tests, with or without rVV10, it missed over 50 measured formation enthalpies by 0.07 to 0.08 eV per atom and 147 volumes by 2.2% on average."}, "notes": ["DFT took every step of the relaxation. No distortion of lower symmetry was looked for, except any that an order of spins or orbitals brings, so the crystal may be unstable against one.", "The values with spin–orbit coupling rest on a further run, with no atom moved and the spins started along c. All the others leave it out. With Pa to Cm we haven't tested the coupling's effect on the formation energy against measurement, and it can differ much between functionals and between programs.", "The hull is built from a list of measured and predicted phases of these elements, in the same method. Most of those were relaxed by a learned potential and then loosely by DFT, which in a few left the potential's cell as it was.", "In our tests the cohesive energies of Th to Cm missed by up to 1 eV per atom.", "The density takes Cm's mass number as 247.", "A label such as Cl1 counts that element's sites, in the structure's order.", "The formation energy is relative to bcc Rb, antiferromagnetic distorted double hcp Cm and Cl₂ molecules.", "Rough estimates, from structures that learned potentials relaxed, put some other structures of this formula higher, and DFT didn't calculate them.", "Nearly all the compounds of Cm from which the hull is built are copies of like elements' compounds, so a missing competing phase is likelier than usual.", "Curium has no stable isotope, so this crystal is radioactive.", "The gap of a halide in r²SCAN+rVV10 is typically 25 to 35% too narrow, by our tests.", "With spin–orbit coupling a gap in r²SCAN+rVV10 is usually too narrow, so it needn't be nearer the real one than the gap without.", "r²SCAN+rVV10 can choose the wrong magnetic order, or give one to a crystal that really has none."], "values": {"formation_energy_eV_per_atom": -2.538, "energy_above_hull_meV_per_atom": 22, "cohesive_energy_eV_per_atom": 4.24, "band_gap_eV": 4.13, "gap_is_direct": false, "least_direct_gap_eV": 4.15, "density_g_per_cm3": 4.54, "volume_Å3_per_atom": 28.93, "magnetic_order": "antiferromagnetic", "kind_of_order_is_decided_in_this_method": true, "net_moment_μB_per_formula_unit": 0.0, "formation_energy_with_spin_orbit_eV_per_atom": -2.523, "band_gap_with_spin_orbit_eV": 3.67, "dimensions_of_bonding": 3, "is_polar": false, "nearest_neighbours_Å": {"Cm–Cl": 2.69, "Rb–Cl": 3.22}, "neighbours": {"Rb": "9 Cl at 3.22 to 3.73 Å", "Cm": "7 Cl at 2.69 to 2.93 Å", "Cl1": "2 Cm at 2.76 and 2.78 Å (99° apart) and 2 Rb at 3.23 and 3.30 Å", "Cl2": "2 Cm at 2.80 Å (108° apart) and 2 Rb at 3.32 and 3.59 Å", "Cl3": "1 Cm at 2.69 Å and 4 Rb (2 at 3.33 and 2 at 3.73 Å)", "Cl4": "2 Cm at 2.71 and 2.93 Å and 1 Rb at 3.22 Å"}, "lowest_mixture_of_other_formulas": [{"formula": "Rb2CmCl5", "space_group": "Pnma", "share_of_atoms": 0.667, "formation_energy_eV_per_atom": -2.525, "structure_is_by_analogy": true}, {"formula": "CmCl3", "space_group": "P6_3/m", "share_of_atoms": 0.333, "formation_energy_eV_per_atom": -2.631}], "energy_above_that_mixture_meV_per_atom": 22}, "structure": {"cell": {"a": 6.454, "b": 6.811, "c": 8.01, "alpha": 90, "beta": 93.73, "gamma": 98.89}, "sites": [["Rb", "2i", 0.2268, 0.2791, 0.0426], ["Cm", "2i", 0.1987, 0.7931, 0.4432], ["Cl", "2i", 0.0916, -0.0007, 0.7159], ["Cl", "2i", 0.1096, 0.5094, 0.6919], ["Cl", "2i", 0.3275, 0.764, 0.1325], ["Cl", "2i", 0.4076, 0.2047, 0.4172]], "relaxed_in": "r²SCAN+rVV10", "before_relaxation": {"source": "a guess, made by putting other elements into another crystal's structure, with its cell estimated from like compounds, by learned potentials and a fit to DFT's volumes", "space_group": "P-1", "cell": {"a": 6.877, "b": 6.977, "c": 7.933, "alpha": 90.67, "beta": 90.02, "gamma": 102.56}, "sites": [["Rb", "2i", 0.2311, 0.29, 0.0366], ["Cm", "2i", 0.2035, 0.8017, 0.4471], ["Cl", "2i", 0.0622, 0.0023, 0.7107], ["Cl", "2i", 0.1004, 0.5067, 0.6868], ["Cl", "2i", 0.3432, 0.7591, 0.1383], ["Cl", "2i", 0.4348, 0.1962, 0.4098]]}}, "notes_on_the_results": {"notes": ["Through its 7 Cl, Cm shares edges with 3 Cm. That count leaves out Rb.", "The relaxed crystal is itself among the listed phases, one built by analogy with a form of NaGdCl₄.", "The band gap is indirect, from a point near k = (0.11, −0.03, 0.41) to the zone-boundary point k = (0.5, −0.5, 0). The least direct gap lies at a point near k = (0.07, 0.01, 0.45). Here k is in the reciprocal axes of the conventional cell."]}, "run_times": {"relaxation_and_ground_state": ["r²SCAN+rVV10 single point, 30 runs (spin-polarised): from 10 s (12 atoms, 24 k-points, light settings) to 93 s (12 atoms, 120 k-points) on 16 vCPUs, summing to 13 min.", "r²SCAN+rVV10 relaxation, 4 runs (12 atoms, 32 k-points, spin-polarised): from 44 s (2 steps) to 3.7 min (9 steps) on 16 vCPUs (Intel Xeon), summing to 9.8 min.", "r²SCAN+rVV10 single point with band energies, 4 runs (12 atoms, spin-polarised): from 41 s (3×3×3 k-mesh, bands at 14 k-points) to 2.8 min (120 k-points, bands at 113 k-points) on 16 vCPUs (Intel Xeon), summing to 7.5 min.", "r²SCAN+rVV10+SOC single point with band energies, 2 runs (12 atoms, 3×3×3 k-mesh): 1.8 min (bands at 14 k-points) and 10 min (with a search for the band edges over many further k-points) on 16 vCPUs (AMD EPYC).", "Together these used 11 vCPU-hours."]}}